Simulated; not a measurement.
{"formula": "Er2CuGe6", "space_group": "Amm2", "property": "electric field gradients and quadrupole couplings", "method": {"name": "r²SCAN", "program": "our DFT code", "known_error": "In our tests on 74 crystals, 83 quadrupole couplings of various elements lay typically 10% from the measured ones, and within 25% four times in five, though small ones can be far off."}, "notes": ["The gradients are for atoms at rest. Vzz is the tensor's principal value of largest size. A coupling is the size of eQVzz/h, for the isotope's tabulated quadrupole moment Q (Stone, IAEA, INDC(NDS)-0833, 2021). A site's number counts its element's sites in the structure's order.", "In our tests on five metals of lanthanides with 4f in the core, each relaxed in both codes, our DFT code's and VASP's gradients at atoms other than the lanthanide and Pt differed by up to a quarter, and small ones and their asymmetries by more.", "Any hyperfine field from the 4f moments of Er is left out.", "The remaining notes are on the crystal's structure and ground state.", "Er is calculated as trivalent, with its 4f electrons held in the core, so their moment and levels are left out. Its PAW file is pslibrary's, regenerated with an added f projector that was set by agreement with VASP."], "caution": "Some of these results are doubtful; see the notes after them.", "values": {"sites": {"Er1": {"Vzz_1e21_V_per_m2": null}, "Er2": {"Vzz_1e21_V_per_m2": null}, "Cu": {"Vzz_1e21_V_per_m2": -0.95, "asymmetry": 0.32, "Vzz_axis": "along c (towards a neighbouring Ge)", "isotope": "63Cu", "quadrupole_coupling_size_MHz": 5.05, "highest_NQR_line_MHz": 2.57}, "Ge1": {"Vzz_1e21_V_per_m2": -9.14, "asymmetry": 0.49, "isotope": "73Ge", "quadrupole_coupling_size_MHz": 43.3, "highest_NQR_line_MHz": 7.07}, "Ge2": {"Vzz_1e21_V_per_m2": 6.48, "asymmetry": 0.75, "isotope": "73Ge", "quadrupole_coupling_size_MHz": 30.7, "highest_NQR_line_MHz": 4.88}, "Ge3": {"Vzz_1e21_V_per_m2": -8.21, "asymmetry": 0.98, "isotope": "73Ge", "quadrupole_coupling_size_MHz": 38.9, "highest_NQR_line_MHz": 5.94}, "Ge4": {"Vzz_1e21_V_per_m2": 5.88, "asymmetry": 0.96, "isotope": "73Ge", "quadrupole_coupling_size_MHz": 27.9, "highest_NQR_line_MHz": 4.28}, "Ge5": {"Vzz_1e21_V_per_m2": 5.77, "asymmetry": 0.59, "isotope": "73Ge", "quadrupole_coupling_size_MHz": 27.4, "highest_NQR_line_MHz": 4.43}, "Ge6": {"Vzz_1e21_V_per_m2": -10.4, "asymmetry": 0.05, "isotope": "73Ge", "quadrupole_coupling_size_MHz": 49.3, "highest_NQR_line_MHz": 8.22}}}, "structure": {"cell": {"a": 4.056, "b": 3.985, "c": 21.166}, "sites": [["Er", "2a", 0, 0, 0], ["Er", "2a", 0, 0, 0.3351], ["Cu", "2b", 0.5, 0, 0.5557], ["Ge", "2a", 0, 0, 0.6158], ["Ge", "2a", 0, 0, 0.7321], ["Ge", "2b", 0.5, 0, 0.1165], ["Ge", "2b", 0.5, 0, 0.2332], ["Ge", "2b", 0.5, 0, 0.4473], ["Ge", "2b", 0.5, 0, 0.8752]], "relaxed_in": "r²SCAN", "starting_structure": "a calculated one from the Materials Project"}, "ground_state": {"method": "r²SCAN", "program": "our DFT code", "energy_above_hull_meV_per_atom": 69, "magnetic_order_without_4f_moments": "none"}, "notes_on_the_results": {"notes": ["In 10²¹ V/m², Vzz comes out as +5.06 (asymmetry 0.80) at Er1 and +3.48 (asymmetry 0.44) at Er2. That isn't given as a value, since the 4f electrons are frozen as a round shell, which leaves out their own gradient.", "By Löwdin's projections, Cu's d orbitals hold 9.66 electrons, and dxy + dx²−y² − (dxz + dyz)/2 − dz² is 0.00, with z along the axis of Vzz. These counts move charge from anions to cations, so they compare only between sites with like neighbours, and to about 0.03 electron. A positive imbalance makes Vzz more positive, but uneven p orbitals, which aren't counted, often outweigh it.", "At Ge1, Ge2, Ge3, Ge4, Ge5 and Ge6, a coarser mesh of k-points may change the gradient by up to a quarter, or by 0.04 × 10²¹ V/m² where it is small.", "Where the asymmetry is near 1, Vzz's sign and axis say little."]}, "run_times": {"this_property": ["Our DFT code, r²SCAN single point with electric field gradients, 2 runs (9 atoms): 29 s (1,404 k-points) and 54 s (2,520 k-points) on 16 vCPUs (AMD EPYC).", "Our DFT code, r²SCAN single point (9 atoms, 560 k-points): 44 s on 4 vCPUs (AMD EPYC).", "Together these used 25 vCPU-minutes."]}}